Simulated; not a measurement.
{"formula": "MgB12C2", "space_group": "Imma", "property": "point defect", "of": {"defect": "B vacancy", "site": ["B", "8h", 0, 0.0936, 0.6814]}, "method": {"name": "r²SCAN supercell at one k-point, searched from several starting structures in PBEsol, corrected for its size, and set against HSE06's band edges", "program": "VASP 6.6.1, with our DFT code for the band edges and the permittivity, and pydefect 0.10.1 for the correction"}, "notes": ["The remaining notes are on the crystal's structure and ground state.", "The gap in r²SCAN is typically 20 to 30% too narrow, by our tests."], "caution": "Some of these results are doubtful; see the notes after them.", "values": {"host_band_gap_eV": 2.94, "stable_charges": null, "transition_levels": [{"charges": "+2/+1", "above_valence_band_eV": null, "below_conduction_band_eV": null}, {"charges": "+1/0", "above_valence_band_eV": null, "below_conduction_band_eV": null}, {"charges": "0/-1", "above_valence_band_eV": 1.84, "below_conduction_band_eV": 1.1}, {"charges": "-1/-2", "above_valence_band_eV": null, "below_conduction_band_eV": null}], "formation_energy_with_fermi_level_at_valence_band_top_eV": {"+2": null, "+1": null, "0": 4.12, "-1": 5.96, "-2": 8.49, "-3": null}, "formation_energy_with_fermi_level_in_mid_gap_eV": 4.12, "growth_for_these_energies": {"favours_the_defect": "most", "chemical_potentials_from_elements_at_0_K_eV": {"B": -0.18}, "in_equilibrium_with": ["solid MgB₂C₂ from the Materials Project"]}, "opposite_growth": {"chemical_potentials_from_elements_at_0_K_eV": {"B": -0.03}, "in_equilibrium_with": ["solid B₄C from the Materials Project", "solid Mg₂B₂₄C from the Materials Project"], "adds_to_formation_energy_eV": 0.15}, "unpaired_electrons": {"+2": 1, "+1": null, "0": 1, "-1": 2, "-2": 1}}, "structure": {"cell": {"a": 5.603, "b": 9.802, "c": 7.916}, "sites": [["Mg", "4e", 0, 0.25, 0.1379], ["B", "8h", 0, 0.0936, 0.6814], ["B", "8h", 0, 0.1671, 0.4794], ["B", "16j", 0.1615, 0.0641, 0.3396], ["B", "16j", 0.2396, 0.085, 0.948], ["C", "8h", 0, 0.1619, 0.871]], "relaxed_in": "r²SCAN", "starting_structure": "a calculated one from the Materials Project"}, "ground_state": {"method": "r²SCAN", "program": "our DFT code", "energy_above_hull_meV_per_atom": 0, "magnetic_order": "none"}, "notes_on_the_results": {"notes": ["Charges from +3 to −3 were calculated, in a supercell of 120 atoms whose images lie 9.7 Å apart. There, at one mean-value k-point, away from Γ, VASP relaxed 19 defect structures with PBEsol, and then, with r²SCAN, the best at each charge that the defect held. A relaxation stops, often at its first step in the second functional, once it is predicted to gain under 4 meV more in the first or 8 meV in the second, and that gain is counted. One that runs out of steps may have up to 50 meV left. The size correction (after Kumagai and Oba) uses a static permittivity of 10.1 to 14.4 by axis. Of three sites it is on the one that is lowest at a charge of +1, by 0.40 and 0.68 eV in PBEsol. Its other charges were started only there, and on another site its levels may differ. Of the four sites that B has, only three were calculated.", "Aligned by the mean electrostatic potential, HSE06's valence-band top lies 0.50 eV below r²SCAN's, and its conduction-band bottom 0.03 eV above r²SCAN's, whose gap is 2.40 eV with the supercell's settings. Unless it is said below, a deep level stays put while those edges move, so its depth changes by that edge's shift.", "It isn't clear whether one of its orbitals shifts with a band edge from r²SCAN to HSE06, which leaves its level (+3/+2) unsettled.", "At a charge of +1, its nearest C (at first 1.64 Å away) moves about 0.35 Å outwards, and its 5 nearest B (at first 1.75 to 1.80 Å away) move about 0.05 Å outwards. At a charge of 0, with one unpaired electron and 47% of the atoms' spin on one C, its nearest C (at first 1.64 Å away) moves about 0.35 Å outwards, and its 5 nearest B (at first 1.75 to 1.80 Å away) move about 0.05 Å outwards. At a charge of +2, with one unpaired electron and 52% of the atoms' spin on one C and three B, its nearest C (at first 1.64 Å away) moves about 0.3 Å outwards, and its 5 nearest B (at first 1.75 to 1.80 Å away) move about 0.05 Å outwards. At a charge of +3, its nearest C (at first 1.64 Å away) moves about 0.35 Å outwards, and its 5 nearest B (at first 1.75 to 1.80 Å away) move about 0.05 Å outwards. At a charge of −1, with two unpaired electrons and 46% of the atoms' spin on one C and two B, its nearest C (at first 1.64 Å away) moves about 0.35 Å outwards, and its 5 nearest B (at first 1.75 to 1.80 Å away) move by under 0.05 Å on average.", "The spin isn't settled, since with two unpaired electrons the charge of +1 lies only about 0.12 eV higher than with none.", "This method gives each carrier all of its band edge's move from r²SCAN to HSE06, or none of it, though a carrier may really take a part. Carriers that several atoms near the defect share are given none, which may leave the calculated state too low at a charge of +3, +2 and +1. So the energy at a charge of +3, +2 or +1 turns on that, and isn't settled. That leaves the list of stable charges and the levels (+3/+2), (+2/+1) and (+1/0) unsettled.", "The energy at a charge of +3 turns on whether one of its orbitals shifts with a band edge from r²SCAN to HSE06, so neither that nor its levels are settled. A separate search, for the crystal's doping limits, found this defect lower, with a formation energy at the valence-band top of 5.68 eV at a charge of −1, though perhaps on another site. So a stable charge or a level may be missing or wrong here. Whether a charge more positive than +2 is stable isn't known, since that turns on an energy that this method can't give.", "These numbers aren't settled, and are only for information. With the Fermi level at the valence-band top, the formation energy came out at 2.53 eV at a charge of +3, 2.56 eV at +2 and 3.07 eV at +1. Counted from the valence-band top, the runs put the level (+3/+2) at 0.03 eV, the level (+2/+1) at 0.52 eV and the level (+1/0) at 1.04 eV.", "The size correction reaches 2.0 eV, so the energy at a charge of −3 is less sure. Its structure at a charge of −2 isn't described here, and may differ by bonds that are broken or made. Each charge's spin was chosen at a k-point that splits degenerate levels, and in PBEsol unless another came close there, so a higher one may be the true one. HSE06 often makes so wide a gap too narrow, by a few tenths of an eV or, in the widest, by over 2 eV, so levels may lie further from one edge or both than is given, and one just inside the true gap may be missed. The edges' error also passes into the formation energies of charged states, and of those with a shallow or localised carrier.", "Separate calculations, on this crystal or similar ones, suggest that, at a charge of −3, the vacancy may have a lower structure than this search found, in which an atom of another element has left its own site for the empty one. So the values that this is estimated to change most aren't given, and others may be off by some tenths of an eV. The other values and notes are for the structures that were found, which may persist behind a barrier that wasn't calculated.", "At some charges this defect may have a lower structure than the one that is described here, on this site or another. So the values that this is likeliest to change aren't given, and the others are for the structures that were found."], "on_the_method": {"known_error": "This sort of defect wasn't checked systematically, but donors' levels deeper than 0.1 eV were 0.4 eV from measured ones on average, and anion vacancies' 0.6 eV; formation energies were 0.5 eV off for Schottky and Frenkel pairs, nearly all in halides, and a like calculation of neutral oxygen vacancies was 0.8 eV off."}}, "run_times": {"this_property": ["Our DFT code, r²SCAN single point (30 atoms, 45 k-points): 6 s on 4 vCPUs (AMD EPYC).", "Our DFT code, HSE06 single point with band energies (30 atoms, 45 k-points, bands at 8 k-points): 70 s on 16 vCPUs (AMD EPYC).", "Our DFT code, r²SCAN single point with band energies (30 atoms, 75 k-points, bands at 4 k-points): 7 s on 4 vCPUs (AMD EPYC).", "Our DFT code, r²SCAN DFPT Γ-point phonons, permittivity and Born charges with their ground state (30 atoms, 75 k-points, further k-points of its own for the field's response): 52 s on 16 vCPUs (AMD EPYC).", "pydefect, finite-size charge corrections, 25 runs: 2 to 4 s each on 4 vCPUs (AMD EPYC), summing to 70 s.", "Its runs, timed or not, include those on the perfect crystal, and any on an element, but not those behind its hull of competing phases."]}}